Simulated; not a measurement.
{"formula": "Rb2PtCl6", "space_group": "Fm-3m", "property": "point defect", "of": {"defect": "Ni on Pt's site"}, "method": {"name": "HSE06 supercell at one k-point, with the atoms held where r²SCAN+rVV10 left them after a search in PBEsol, and corrected for its size", "program": "VASP 6.6.1, with our DFT code for the band gap and the permittivities, and pydefect 0.10.1 for the correction", "known_error": "Twelve levels of V to Ni in five semiconductors, none an oxide or halide, lay 0.2 eV too near the valence band on average and up to 0.75."}, "notes": ["Charges from 0 to −4 were calculated, in a supercell of 54 atoms whose images lie 12.0 Å apart. There, at one mean-value k-point, away from Γ, VASP relaxed 24 defect structures with PBEsol, and then, with r²SCAN+rVV10, the best at each charge that the defect held. A relaxation stops, often at its first step in the second functional, once it is predicted to gain under 4 meV more in the first or 8 meV in the second, and that gain is counted. One that runs out of steps may have up to 50 meV left. The size correction (after Kumagai and Oba) uses a static permittivity of 5.4.", "Only the nearest neighbours are listed, so longer bonds may be left out.", "The remaining notes are on the crystal's structure and ground state.", "In our tests on compounds of Rh, Ir, Pd, Pt or Au with oxygen or a halogen, the gap in r²SCAN+rVV10 was typically 30 to 50% narrower than HSE06's, which may itself be too wide.", "With spin–orbit coupling a gap in r²SCAN+rVV10 is usually too narrow, so it needn't be nearer the real one than the gap without."], "caution": "Some of these results are doubtful; see the notes after them.", "structure": {"cell": {"a": 9.824}, "sites": [["Rb", "8c", 0.25, 0.25, 0.25], ["Pt", "4a", 0, 0, 0], ["Cl", "24e", 0.2374, 0, 0]], "relaxed_in": "r²SCAN+rVV10", "starting_structure": "a measured one from the Crystallography Open Database"}, "values": {"host_band_gap_eV": 3.15, "stable_charges": [0, -1, -2], "further_charges_may_be_stable": true, "transition_levels": [{"charges": "0/-1", "above_valence_band_eV": 1.85, "below_conduction_band_eV": 1.31}, {"charges": "-1/-2", "above_valence_band_eV": 2.79, "below_conduction_band_eV": 0.37}]}, "ground_state": {"method": "r²SCAN+rVV10", "program": "our DFT code", "energy_above_hull_meV_per_atom": 0, "magnetic_order": "none"}, "notes_on_the_results": {"notes": ["VASP then ran HSE06 on four of the defect's structures and on the perfect cell, with the atoms held. Those are the states that were stable in r²SCAN or might become so, with any other spin that lay lowest in PBEsol but that neither of the two could hold, and the hybrid hasn't tested any other charge. The valence-band top is the perfect cell's highest level, moved by r²SCAN's step from its k-point to the true top, and the gap of 3.2 eV is HSE06's by our DFT code. These values leave out spin–orbit coupling, which narrows the ground state's gap by 0.14 eV.", "As the Fermi level rises through the gap, the defect's charge goes from 0 to −1, then −2. (0/−1) lies 1.85 eV above the valence-band top and 1.31 eV below the conduction-band bottom. (−1/−2) lies 2.79 eV above the valence-band top and 0.37 eV below the conduction-band bottom. No positive state was found to be stable in the gap.", "Counting from the valence-band top, the study from r²SCAN+rVV10's energies, in the same gap, has (0/−1) at 2.18 eV; (−1/−2) at 3.09 eV.", "At a charge of −2, with two unpaired electrons and 86% of the atoms' spin on one Ni, it has 6 Cl at 2.41 Å, where Pt had 6 Cl at 2.33 Å. At a charge of −1, with one unpaired electron and 75% of the atoms' spin on one Ni, it has 6 Cl at 2.23 to 2.45 Å, where Pt had 6 Cl at 2.33 Å. At a charge of 0, it has 6 Cl at 2.23 Å, where Pt had 6 Cl at 2.33 Å.", "Where Ni has a partly filled d or f shell, its levels are less sure, since its structures and spins come from semilocal functionals, and a hybrid too can misplace such a shell. No run was made at a positive charge, since the search stops where PBEsol shows no level of the defect's own for more holes, so such a state isn't ruled out.", "These further numbers aren't settled. A state at a charge of −4 isn't counted, since a carrier is held only weakly or loosely, and a distortion that wasn't calculated might trap it. If it is counted, then by HSE06's own states, at 0, −1, −2 and −4, the uncounted state at a charge of −4 misses being stable by 1.77 eV. The energy of so spread an electron depends on the cell. At its one k-point, the perfect crystal's lowest empty level lies 0.26 eV above the conduction-band bottom, and the electron gains up to 0.09 eV by exchange with itself.", "In the study in r²SCAN, the last electron at a charge of −2 is bound hardly more deeply, if at all, than one that traps itself in the perfect crystal, which gains 0.26 eV with its self-interaction avoided. So it may belong or pass to the host, and that charge may not be stable. In such a compound of Pt, HSE06's gap may be too wide as well as too narrow, and the levels' depths err with it."]}, "run_times": {"this_property": ["Our DFT code, r²SCAN single point, 2 runs (9 atoms): 5 s (4×4×4 k-mesh) and 9 s (6×6×6 k-mesh) on 4 vCPUs (AMD EPYC).", "Our DFT code, r²SCAN single point with band energies, 2 runs (9 atoms, 4×4×4 k-mesh): 6 s (bands at 3 k-points) and 9 s (bands at 20 k-points) on 4 vCPUs (AMD EPYC).", "Our DFT code, HSE06 single point (9 atoms, 4×4×4 k-mesh): 18 s on 16 vCPUs (AMD EPYC).", "Our DFT code, r²SCAN single point with band energies (9 atoms, 5×5×5 k-mesh, bands at 4 k-points): 9 s on 4 vCPUs (AMD EPYC).", "Our DFT code, r²SCAN DFPT Γ-point phonons, permittivity and Born charges with their ground state (9 atoms, 4×4×4 k-mesh, further k-points of its own for the field's response): 18 s on 16 vCPUs (AMD EPYC).", "pydefect, finite-size charge corrections, 28 runs: 2 to 3 s each on 4 vCPUs, summing to 61 s.", "Its runs, timed or not, include those on the perfect crystal, and the semilocal search for the defect's structures."]}}